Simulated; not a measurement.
{"formula": "Zn2SiO4", "space_group": "I-42d", "property": "electric field gradients and quadrupole couplings", "method": {"name": "r²SCAN", "program": "dft", "known_error": "In our tests on 74 crystals, 83 quadrupole couplings of various elements lay typically 10% from the measured ones, and within 25% four times in five, though small ones can be far off."}, "notes": ["The gradients are for atoms at rest. Vzz is the tensor's principal value of largest size. A coupling is the size of eQVzz/h, for the isotope's tabulated quadrupole moment Q (Stone, IAEA, INDC(NDS)-0833, 2021).", "The remaining notes are on the crystal's structure and ground state.", "The measured crystal that matches it was made under high pressure, and may be only metastable at normal pressure.", "A real form can lie above another if it is made at high pressure or temperature. DFT can also misrank two forms, as r²SCAN puts rutile above anatase, and hcp Co above bcc.", "The gap in r²SCAN is typically 20 to 30% too narrow, by our tests."], "caution": "Some of these results are doubtful; see the notes after them.", "values": {"sites": {"Zn": {"Vzz_1e21_V_per_m2": 3.4, "asymmetry": 0.86, "Vzz_axis": "at 56° to its shortest bond (to O)", "isotope": "67Zn", "quadrupole_coupling_size_MHz": 10.0, "highest_NQR_line_MHz": 2.72}, "Si": {"Vzz_1e21_V_per_m2": 0.23, "asymmetry": 0.0}, "O": {"Vzz_1e21_V_per_m2": -7.53, "asymmetry": 0.41, "isotope": "17O", "quadrupole_coupling_size_MHz": 4.66, "highest_NQR_line_MHz": 1.36}}}, "structure": {"cell": {"a": 7.013, "c": 6.442}, "sites": [["Zn", "8d", 0.3438, 0.25, 0.125], ["Si", "4a", 0, 0, 0], ["O", "16e", 0.0151, 0.693, 0.3921]], "relaxed_in": "r²SCAN", "starting_structure": "a measured one from the Crystallography Open Database"}, "ground_state": {"method": "r²SCAN", "program": "dft", "energy_above_hull_meV_per_atom": 15, "magnetic_order": "none"}, "notes_on_the_results": {"notes": ["Where the asymmetry is near 1, Vzz's sign and axis say little.", "The remaining notes are on the crystal's structure and ground state.", "The crystal lies 15 meV per atom above another structure of this formula, a measured one (COD 9007627) in space group R-3."]}, "run_times": {"this_property": ["r²SCAN single point with electric field gradients (14 atoms, 256 k-points): 12 s on 4 vCPUs (AMD EPYC)."]}}